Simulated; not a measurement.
{"material": "amorphous SiO₂/largely crystalline HfO₂ with an oxide layer of 75% Pr and 25% Sr", "family": "dipole layers between amorphous silica and largely crystalline hafnia", "design": {"dopant": "Sr", "codopant": "Pr", "share": 75}, "added_cations_1e14_per_cm2": {"Pr": 5.44, "Sr": 1.81}, "method": "Learned potentials made this structure. NEP89 quenched the two films, and PET-MAD relaxed them, and then, with every mass set to 25 u, melted the middle of the stack at 5000 K, held it at 3200 K for 4.5 ps, cooled it to 1400 K in 9 ps and then to 100 K, and relaxed it. r²SCAN in our DFT code at 500 eV (PAW, Γ point, dipole correction) then relaxed it for up to 12 steps, towards 0.12 eV/Å. Atoms tagged 0 stayed where the potentials put them, and those tagged 2 moved as one body. The undoped stacks' and crystalline oxides' values were calculated beforehand in our DFT code, with the same PAW files. A threshold shift is the vacuum step of a blank, which is the same stack with a layer of HfO₂, less this stack's. The learned potential is poor for open 4f shells, so it melted La in place of Pr, and only the DFT relaxation tells the two apart. There Pr is trivalent, with its 4f electrons held in the core, so their levels are left out of the gap.", "check_against_measurements": "This method missed its check: for six elements, differences between mean shifts were 0.32 V off, where 0.25 was allowed and predicting no change gives 0.44. That supports a large change's direction, and not its size. The other quantities are unchecked. No measured shift was compared for Pr. Measured with Sr alone, in other stacks: the most negative of five caps of unknown dose (Kirsch et al., Applied Physics Letters, 2008), whose shifts were 0.25 to 0.6 V in size (Sivasubramani et al., VLSI Symposium 2007).", "limits": "There is no silicon channel, gate metal or fixed charge, and the layer was put at the interface by hand. The potentials have no explicit long-range electrostatics. PET-MAD's energies favour large dipoles more than r²SCAN's do, so it probably exaggerates differences between layers. The slab's free faces can set its gap. The melt's height is fixed by an assumed volume for each oxide, which the added thickness mostly repeats.", "note": "This is one small glass. Its step scatters from glass to glass by 0.6 to 1.2 V, depending on the layer, so only the mean of many is a prediction. A state's shares are as our DFT code divides it among the atoms, and another division would give other shares.", "caution": "Some of these results are doubtful; see the notes after them.", "zero_of_the_shifts": "The blank only adds HfO₂ to HfO₂, which should shift nothing, yet its vacuum step lies 0.26 ± 0.05 V from that of the stack with no layer, for an unknown cause. So the zero of these shifts is unsure by about that much, and those from the blank were mostly more negative than the measured ones.", "threshold_shift_of_all_cells_V": {"mean": -0.801, "standard_error": 0.067, "cells": 128, "mean_from_the_stack_with_no_layer": -0.536}, "r2SCAN": {"vacuum_step_hafnia_less_silica_eV": -1.883, "slab_gap_eV": 3.328, "highest_filled_state_shares": {"Si": 0.05, "O": 0.94, "Hf": 0.0, "Sr": 0.01, "Pr": 0.0}, "lowest_empty_state_shares": {"Si": 0.0, "O": 0.42, "Hf": 0.58, "Sr": 0.0, "Pr": 0.0}, "threshold_shift_V": -0.092, "largest_force_left_eV_per_angstrom": 0.274, "dopants": {"Pr": {"effective_coordination_number": 5.98, "oxygen_bond_angstrom": 2.427, "share_of_its_oxygens_on_Si": 0.54, "share_of_its_oxygens_on_Hf": 0.57}, "Sr": {"effective_coordination_number": 6.15, "oxygen_bond_angstrom": 2.567, "share_of_its_oxygens_on_Si": 0.86, "share_of_its_oxygens_on_Hf": 0.29}}, "Si_O_Si_bridges": 40, "oxygens_on_one_Si": 16, "O_O_bonds": 0}, "structure_from_the_learned_potentials": {"cell_angstrom": [10.5, 10.5, 30.0], "elements": "Si Si O O O Si O Si Si O O Si O O Si O O O O O O Si O O Si Si Si Si O O O Si O O O O Si O Si O O O O O Si O O O Si O O Si O Si O O Si O O O Si O Si O O O O O Si O Si O O O O Hf O Hf O Hf O O Hf O Hf Hf O O Hf O O O Hf O Hf O Hf O O O Hf O Hf O Hf Hf O Hf O O O O O O O O O O O O Hf O O O O Hf Hf O O Hf O O O Hf Hf Hf O Hf O O Hf O O O O Sr O O O O Pr Sr Pr O O O O O Pr O Pr Pr Pr", "tags": "0110110001000111101101101011110110011101111111001001001110100000110001002121111122221222211212122111112211122121112121212212121212222122211122111111111111111111111", "positions_angstrom": [[5.265, 9.789, 6.497], [7.482, 5.843, 9.568], [1.289, 9.711, 15.602], [4.364, 3.748, 6.902], [8.566, 5.289, 10.684], [2.854, 5.646, 13.716], [2.082, 4.79, 7.553], [4.171, 7.804, 8.511], [0.012, 1.104, 7.224], [2.99, 9.193, 12.15], [4.382, 6.175, 8.23], [0.307, 8.926, 6.233], [2.952, 1.602, 7.707], [9.02, 0.42, 10.627], [9.725, 9.504, 11.031], [4.509, 2.886, 18.054], [6.462, 4.944, 13.061], [5.263, 8.869, 7.875], [8.081, 1.484, 12.857], [9.333, 9.24, 12.567], [6.665, 4.502, 9.023], [3.765, 7.795, 11.715], [1.815, 2.933, 9.462], [0.81, 10.486, 6.336], [1.126, 8.284, 16.387], [8.231, 9.89, 6.47], [10.448, 4.219, 14.453], [7.544, 5.234, 14.293], [3.799, 4.309, 13.281], [4.625, 0.565, 15.963], [0.596, 0.721, 8.722], [5.281, 3.884, 12.727], [1.401, 4.957, 14.043], [3.448, 6.298, 5.861], [4.139, 8.991, 5.571], [6.844, 4.733, 15.657], [1.954, 10.228, 11.482], [9.682, 2.887, 11.116], [2.056, 1.378, 9.04], [0.803, 9.411, 10.726], [9.126, 8.314, 10.089], [7.163, 1.646, 15.371], [6.593, 6.881, 10.376], [5.62, 2.399, 13.303], [9.972, 4.476, 10.625], [1.369, 0.649, 12.637], [1.498, 8.148, 5.442], [10.365, 4.466, 9.029], [8.506, 1.8, 11.288], [6.758, 9.815, 5.811], [2.825, 8.132, 7.652], [6.084, 3.289, 9.902], [8.307, 6.558, 8.322], [2.994, 7.885, 6.044], [5.079, 7.918, 12.602], [2.709, 0.647, 10.326], [6.734, 1.325, 13.847], [8.932, 0.849, 6.861], [3.893, 7.916, 10.101], [9.318, 9.075, 5.543], [3.603, 5.219, 7.122], [0.397, 2.699, 7.114], [4.455, 2.186, 7.509], [5.073, 0.924, 6.672], [5.104, 3.781, 11.111], [0.666, 4.941, 11.5], [5.297, 2.321, 8.908], [10.45, 8.149, 7.651], [1.056, 3.74, 8.222], [7.74, 6.824, 14.45], [9.045, 8.014, 8.48], [8.076, 9.159, 7.902], [2.164, 5.779, 24.499], [0.454, 3.053, 19.664], [9.16, 5.779, 24.495], [7.358, 8.328, 20.011], [6.872, 0.66, 18.235], [3.891, 6.562, 20.479], [0.036, 5.304, 18.396], [6.546, 10.081, 16.186], [9.153, 2.969, 24.555], [2.159, 0.528, 24.505], [0.411, 1.82, 24.133], [0.415, 0.567, 22.549], [7.088, 1.14, 20.273], [9.166, 9.658, 23.035], [9.165, 0.53, 24.506], [0.41, 3.293, 22.746], [3.912, 7.069, 24.131], [6.299, 10.263, 13.972], [5.513, 4.437, 20.928], [5.662, 8.218, 24.558], [7.404, 5.161, 20.217], [5.657, 0.528, 24.491], [0.93, 1.348, 20.583], [7.42, 0.561, 22.549], [2.163, 4.406, 23.028], [9.222, 4.565, 20.998], [2.368, 4.579, 20.884], [3.287, 10.485, 18.523], [3.46, 1.435, 17.225], [5.546, 8.388, 16.1], [9.157, 4.404, 23.029], [7.398, 5.815, 22.549], [1.908, 8.777, 19.06], [4.04, 3.474, 19.956], [2.127, 9.897, 20.974], [5.655, 4.408, 23.032], [2.164, 2.971, 24.556], [8.672, 6.878, 20.059], [2.162, 8.221, 24.557], [7.51, 8.503, 18.079], [5.197, 1.741, 20.41], [1.796, 2.393, 16.836], [7.416, 8.539, 22.746], [0.203, 2.666, 14.115], [5.657, 5.776, 24.51], [7.166, 5.289, 18.256], [3.9, 0.559, 22.544], [0.716, 0.142, 19.106], [5.663, 9.65, 23.028], [5.654, 2.969, 24.556], [8.559, 10.068, 20.41], [3.913, 8.535, 22.738], [0.2, 8.415, 17.814], [3.907, 1.819, 24.125], [0.274, 3.369, 17.608], [3.909, 3.283, 22.73], [3.844, 8.409, 19.746], [7.411, 7.068, 24.133], [0.415, 8.539, 22.736], [0.416, 5.816, 22.544], [7.404, 3.289, 22.736], [0.48, 5.32, 20.302], [0.415, 7.072, 24.127], [2.164, 9.657, 23.03], [3.916, 5.812, 22.547], [4.01, 0.043, 20.412], [2.557, 8.02, 17.178], [3.962, 5.381, 18.917], [7.408, 1.822, 24.127], [9.167, 8.219, 24.558], [2.772, 1.883, 20.377], [5.86, 9.783, 20.878], [7.194, 2.337, 10.561], [3.776, 9.122, 14.592], [9.3, 2.145, 17.379], [3.55, 6.384, 14.958], [5.949, 6.9, 20.357], [1.689, 7.05, 20.124], [10.12, 0.379, 14.302], [1.797, 3.025, 12.153], [9.019, 6.657, 16.97], [2.865, 6.588, 12.36], [7.557, 2.964, 19.749], [8.508, 9.807, 15.834], [0.296, 7.202, 15.588], [8.996, 4.649, 13.788], [4.945, 6.399, 16.843], [10.142, 4.496, 16.027], [7.305, 7.795, 12.377], [9.256, 10.34, 17.964], [7.072, 3.034, 17.326]]}, "structure_after_r2SCAN": {"cell_angstrom": [10.5, 10.5, 30.0], "elements": "Si Si O O O Si O Si Si O O Si O O Si O O O O O O Si O O Si Si Si Si O O O Si O O O O Si O Si O O O O O Si O O O Si O O Si O Si O O Si O O O Si O Si O O O O O Si O Si O O O O Hf O Hf O Hf O O Hf O Hf Hf O O Hf O O O Hf O Hf O Hf O O O Hf O Hf O Hf Hf O Hf O O O O O O O O O O O O Hf O O O O Hf Hf O O Hf O O O Hf Hf Hf O Hf O O Hf O O O O Sr O O O O Pr Sr Pr O O O O O Pr O Pr Pr Pr", "tags": "0110110001000111101101101011110110011101111111001001001110100000110001002121111122221222211212122111112211122121112121212212121212222122211122111111111111111111111", "positions_angstrom": [[5.265, 9.789, 6.497], [7.498, 5.834, 9.57], [1.433, 10.339, 15.718], [4.364, 3.748, 6.902], [8.604, 5.299, 10.682], [3.244, 5.736, 13.757], [2.082, 4.79, 7.553], [4.171, 7.804, 8.511], [0.012, 1.104, 7.224], [3.118, 9.262, 12.207], [4.382, 6.175, 8.23], [0.307, 8.926, 6.233], [2.952, 1.602, 7.707], [9.18, 0.419, 10.514], [9.865, 9.518, 10.987], [5.525, 3.309, 17.863], [6.747, 4.9, 12.91], [5.263, 8.869, 7.875], [8.322, 1.576, 12.716], [9.459, 9.312, 12.522], [6.665, 4.502, 9.023], [3.968, 7.923, 11.715], [1.825, 2.935, 9.46], [0.81, 10.486, 6.336], [1.687, 8.831, 16.265], [8.231, 9.89, 6.47], [10.745, 4.475, 14.38], [7.757, 5.268, 14.175], [4.086, 4.316, 13.348], [5.443, 0.894, 15.88], [0.596, 0.721, 8.722], [5.532, 3.831, 12.754], [1.726, 5.176, 14.037], [3.448, 6.298, 5.861], [4.139, 8.991, 5.571], [7.035, 4.599, 15.452], [2.088, 10.258, 11.464], [9.821, 2.915, 11.051], [2.056, 1.378, 9.04], [0.947, 9.386, 10.735], [9.206, 8.317, 10.087], [7.955, 1.697, 15.238], [6.633, 6.891, 10.374], [5.927, 2.398, 13.426], [10.032, 4.518, 10.629], [1.504, 0.791, 12.519], [1.498, 8.148, 5.442], [10.365, 4.466, 9.029], [8.668, 1.81, 11.14], [6.758, 9.815, 5.811], [2.825, 8.132, 7.652], [6.164, 3.238, 9.874], [8.307, 6.558, 8.322], [2.994, 7.885, 6.044], [5.334, 8.203, 12.486], [2.809, 0.624, 10.251], [7.134, 1.369, 13.865], [8.932, 0.849, 6.861], [3.937, 7.993, 10.093], [9.318, 9.075, 5.543], [3.603, 5.219, 7.122], [0.397, 2.699, 7.114], [4.455, 2.186, 7.509], [5.073, 0.924, 6.672], [5.242, 3.625, 11.166], [0.71, 5.024, 11.515], [5.297, 2.321, 8.908], [10.45, 8.149, 7.651], [1.056, 3.74, 8.222], [7.69, 6.851, 14.439], [9.045, 8.014, 8.48], [8.076, 9.159, 7.902], [3.149, 6.29, 24.272], [1.42, 3.519, 19.411], [10.145, 6.29, 24.268], [8.268, 8.758, 19.9], [7.791, 1.08, 18.131], [4.825, 7.038, 20.231], [1.032, 5.747, 18.134], [7.255, 10.19, 16.311], [10.138, 3.481, 24.328], [3.144, 1.04, 24.278], [1.396, 2.332, 23.906], [1.4, 1.078, 22.322], [8.061, 1.599, 20.103], [10.152, 10.169, 22.808], [10.15, 1.041, 24.28], [1.395, 3.804, 22.52], [4.897, 7.58, 23.904], [6.811, 10.291, 13.979], [6.5, 4.884, 20.711], [6.646, 8.73, 24.331], [8.352, 5.568, 19.934], [6.642, 1.04, 24.264], [1.886, 1.8, 20.321], [8.405, 1.073, 22.322], [3.148, 4.918, 22.801], [10.198, 5.078, 20.765], [3.362, 5.062, 20.662], [4.216, 11.015, 18.325], [4.358, 1.966, 17.024], [6.155, 8.596, 16.18], [10.142, 4.915, 22.802], [8.383, 6.326, 22.322], [2.839, 9.269, 18.812], [5.027, 3.92, 19.752], [3.084, 10.398, 20.753], [6.64, 4.92, 22.805], [3.149, 3.482, 24.329], [9.569, 7.286, 19.642], [3.147, 8.732, 24.33], [8.196, 9.002, 17.996], [6.176, 2.204, 20.234], [2.754, 3.038, 16.609], [8.401, 9.05, 22.519], [0.476, 2.917, 14.093], [6.642, 6.288, 24.283], [8.069, 5.625, 17.958], [4.885, 1.071, 22.317], [1.651, 0.583, 18.864], [6.648, 10.162, 22.801], [6.64, 3.48, 24.329], [9.546, 10.507, 20.238], [4.898, 9.047, 22.511], [0.967, 8.73, 17.809], [4.892, 2.331, 23.898], [1.142, 3.81, 17.37], [4.894, 3.794, 22.504], [4.772, 8.893, 19.501], [8.396, 7.58, 23.906], [1.4, 9.05, 22.509], [1.401, 6.328, 22.317], [8.39, 3.8, 22.51], [1.474, 5.759, 20.037], [1.4, 7.584, 23.9], [3.149, 10.168, 22.803], [4.901, 6.324, 22.32], [4.969, 0.515, 20.186], [3.232, 8.773, 16.825], [4.93, 5.822, 18.697], [8.392, 2.334, 23.9], [10.152, 8.73, 24.332], [3.723, 2.367, 20.153], [6.82, 10.244, 20.687], [7.354, 2.293, 10.382], [4.501, 9.382, 14.568], [10.266, 2.44, 17.259], [4.052, 6.45, 14.936], [6.89, 7.335, 20.196], [2.658, 7.503, 19.871], [10.295, 0.607, 14.157], [2.019, 3.187, 12.097], [9.812, 7.098, 17.003], [3.25, 6.614, 12.366], [8.551, 3.412, 19.555], [9.14, 9.819, 15.796], [0.986, 7.687, 15.442], [9.28, 4.898, 13.731], [5.772, 6.411, 16.506], [10.433, 4.818, 15.965], [7.536, 7.845, 12.294], [10.14, 10.707, 17.763], [8.082, 3.3, 17.114]]}, "notes_on_the_results": {"known_limit": "Where our DFT code holds a lanthanide's 4f shell in the core, it uses pslibrary's PAW files with an added f projector. That projector was set by agreement with VASP, so a repeat in VASP isn't wholly independent. "}, "run_times": ["melt and quench of 2 cells with the learned potential PET-MAD, 64 runs (163 atoms): 2,326 to 5,967 s each on 4 vCPUs (AMD EPYC, Intel Xeon).", "r²SCAN relaxation in our DFT code, 128 runs (163 atoms): 181 to 1,067 s each on 16 vCPUs (AMD EPYC, Intel Xeon).", "HSE06 single point in our DFT code, 4 runs (163 atoms): 485 to 1,467 s each on 16 vCPUs (AMD EPYC, Intel Xeon)."]}